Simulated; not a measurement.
{"title": "Sb dissolved in Ru", "series": ["Guests in Ru, on the host's site", "Sb in elemental metals, on the host's site"], "method": "Plane-wave PAW DFT in our DFT code, in a neutral periodic cell of the ideal crystal, of fixed size, at 0 K, with no zero-point energy or spin–orbit coupling. The learned potential PET-OMat-S 1.0 proposed starting structures, and gives none of the values. r²SCAN relaxed them with quicker settings: a 3×3×2 k-mesh, a smearing of 0.2 eV, coarser grids, larger cores for a host's late metals, and plane waves that fade out around 390 eV. r²SCAN's energies are single points at those structures, on a 6×6×5 mesh (interpolated from a coarser one) with that cutoff at 450 eV and a search for lower electronic and magnetic states, and are extrapolated from a smearing of 0.1 eV to none. PBEsol, RPBE and optB86b-vdW gave single points on the coarse mesh, with spin only where r²SCAN has moments and with those structures stretched to each one's own lattice, and take r²SCAN's correction for the mesh.", "definitions": "A solution energy is that of putting one guest atom in the crystal, and is positive where that costs energy. The guest comes from rhombohedral Sb. A removed host atom joins the host. A relaxation volume is by how much the defect would swell the crystal at a fixed shape (which the bulk modulus also assumes), from the cell's pressure. The strain energy is roughly what that swelling would take off the solution energy, and hasn't been taken off. A route's highest saddle includes the making of any vacancy, and so is its activation energy in equilibrium, along its easiest direction. Routes and sites that aren't listed aren't compared, and may be lower.", "known_errors": "These solution energies haven't been checked against measurements. In metals, solutes' activation energies by vacancies were on average 6% off the measured ones, and their differences 74%. That misses our mark for the differences. In tests, a final mesh 1.6 times as dense moved 9 solution energies by 0.03 eV on average (0.9% of their size, and 0.06 eV at most). Cells of twice the size moved 15 solution energies by 0.05 eV on average (1.4% of their size, and 0.19 eV at most). VASP in our DFT code's place moved 9 solution energies by 0.01 eV on average (0.3% of their size, and 0.03 eV at most).", "host": {"name": "Ru", "structure": "hexagonal close-packed", "space_group": "P6_3/mmc (194)", "r²SCAN lattice constants, Å": [2.704, 2.704, 4.263], "r²SCAN bulk modulus, GPa": 338, "supercell": "96 sites, at least 10.82 Å from their images"}, "sites": {"on the Ru site": {"solution energy, eV": {"r²SCAN": 0.75, "PBEsol": 0.72, "RPBE": 0.79, "optB86b-vdW": 0.83}, "agreement": "r²SCAN, PBEsol, RPBE and optB86b-vdW put it from 0.72 to 0.83 eV, a spread of 15% of r²SCAN's value.", "in r²SCAN": {"guest's nearest atoms' distances, Å": {"Ru": [2.71, 2.71, 2.71, 2.71, 2.71, 2.71, 2.76, 2.76, 2.76, 2.76, 2.76, 2.77]}, "guest's Bader charge, e": 0.45, "guest's Bader volume, Å³": 15.0, "guest's moment, μB": 0.0, "relaxation volume, Å³": 5.9, "those distances in the perfect crystal, Å": {"Ru": [2.64, 2.64, 2.64, 2.64, 2.64, 2.64, 2.7, 2.7, 2.7, 2.7, 2.7, 2.7]}, "guest's distance from the site, Å": 0.0, "largest move of a host atom, Å": 0.07, "strain energy of the fixed cell, eV": 0.03, "atoms around the guest (x y z from it, Å)": "Ru -1.38 -0.80 -2.19; Ru 1.38 -0.80 -2.19; Ru 0.00 1.60 -2.19; Ru 1.38 -0.80 2.19; Ru -1.38 -0.80 2.19; Ru 0.00 1.59 2.19; Ru 1.37 -2.40 0.00; Ru 1.39 2.39 0.00; Ru -2.76 0.01 0.00; Ru -1.39 2.39 0.00; Ru 2.76 0.01 0.00; Ru -1.37 -2.40 0.00"}}}, "compared": {"each route's highest saddle over the guest on its lowest site, eV": {"by vacancies": {"r²SCAN": 4.65, "PBEsol": 4.94, "RPBE": 4.32, "optB86b-vdW": 4.73}}}, "run_times": ["r²SCAN relaxation of the perfect supercell, in our DFT code (96 atoms): 94 s on 16 vCPUs (AMD EPYC).", "r²SCAN single points at the full cutoff, on the fine mesh with a search for lower electronic states, and on the coarse mesh, in our DFT code (96 atoms): 882 s on 16 vCPUs (AMD EPYC).", "single points in PBEsol, RPBE, optB86b-vdW, in our DFT code (96 atoms): 190 s on 8 vCPUs (AMD EPYC).", "relaxations of a reference crystal or molecule in each functional, in our DFT code, 4 runs (2 to 6 atoms): 6 to 57 s each on 8 vCPUs (AMD EPYC).", "a search for single sites' forms with the learned potential PET-OMat-S 1.0, which only proposes structures (96 atoms): 55 s on 4 vCPUs (AMD EPYC).", "r²SCAN relaxations of one site, in our DFT code (96 atoms): 147 s on 8 vCPUs (Intel Xeon 6975P-C).", "r²SCAN single points at the full cutoff, on the fine mesh with a search for lower electronic states, and on the coarse mesh, in our DFT code (96 atoms): 55 s on one H100.", "single points in PBEsol, RPBE, optB86b-vdW, in our DFT code (96 atoms): 14 s on one H100."]}